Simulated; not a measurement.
{"formula": "KMnCl3", "space_group": "Pnma", "property": "infrared spectrum", "method": {"name": "r²SCAN+U (U = 1.7 eV on Mn), from the harmonic vibrations at Γ and the Born charges, with those charges from Berry phases, and with the electronic permittivity in HSE06", "program": "dft", "known_error": "In our tests of r²SCAN on 200 measured infrared and Raman lines of 41 crystals, half of the frequencies were within 1.6% and nine in ten within 7%, soft ones worst, but no intensity was compared with a measurement; none of those tests was on a magnet."}, "notes": ["In our tests HSE06's electronic permittivity was 5% below the measured one in MnO, and 7 to 25% below PBEsol+U's in four oxides.", "By symmetry, the optical modes are 7Ag + 5B1g + 7B2g + 5B3g, seen in Raman spectra alone; 9B1u + 7B2u + 9B3u, seen in infrared spectra alone; and 8Au, seen in neither.", "Only a few kinds of bond are examined in naming a mode's motion, so it may also stretch others.", "The lines are at their harmonic, transverse frequencies. Stability away from Γ wasn't calculated. Intensities are areas, averaged over directions and for a mole of the formula as it's written. A relative one has the largest as 100, and is null where symmetry forbids the line. Brackets give the direction of the field that is absorbed. Only the main shares of the kinetic energy are given.", "The remaining notes are on the crystal's structure and ground state.", "In our tests on five chlorides and bromides, the gap in r²SCAN with a U was up to 1.5 eV too narrow.", "r²SCAN+U can choose the wrong magnetic order, or give one to a crystal that really has none."], "caution": "Some of these results are doubtful; see the notes after them.", "structure": {"cell": {"a": 7.136, "b": 9.994, "c": 6.98}, "sites": [["K", "4c", 0.0546, 0.25, 0.4852], ["Mn", "4a", 0, 0, 0], ["Cl", "4c", 0.4917, 0.25, 0.5687], ["Cl", "8d", 0.2068, 0.5349, 0.7055]], "relaxed_in": "r²SCAN+U (U = 1.7 eV on Mn)", "starting_structure": "a calculated one from the Materials Project"}, "values": {"infrared_active_lines": 25, "strongest_line_cm-1": 133, "its_intensity_km_per_mol": 126, "total_intensity_km_per_mol": 920, "highest_polar_longitudinal_frequency_cm-1": 284, "lines": [{"frequency_cm-1": 56, "symmetry": "Au", "relative_intensity": null, "raman_active": false, "kinetic_energy": "Cl 49%, Mn 31%, K 20%"}, {"frequency_cm-1": 62, "symmetry": "Ag", "relative_intensity": null, "raman_active": true, "kinetic_energy": "Cl 98%"}, {"frequency_cm-1": 65, "symmetry": "Ag", "relative_intensity": null, "raman_active": true, "kinetic_energy": "K 63%, Cl 37%"}, {"frequency_cm-1": 67, "symmetry": "B2u (∥ b)", "relative_intensity": 4, "raman_active": false, "kinetic_energy": "Cl 50%, Mn 48%"}, {"frequency_cm-1": 68, "symmetry": "B2g", "relative_intensity": null, "raman_active": true, "kinetic_energy": "Cl 99%"}, {"frequency_cm-1": 72, "symmetry": "B1u (∥ c)", "relative_intensity": 1, "raman_active": false, "kinetic_energy": "K 50%, Cl 37%"}, {"frequency_cm-1": 74, "symmetry": "B1g", "relative_intensity": null, "raman_active": true, "kinetic_energy": "Cl 94%"}, {"frequency_cm-1": 75, "symmetry": "B3u (∥ a)", "relative_intensity": 6, "raman_active": false, "kinetic_energy": "K 64%, Cl 24%"}, {"frequency_cm-1": 77, "symmetry": "B2g", "relative_intensity": null, "raman_active": true, "kinetic_energy": "K 81%, Cl 19%"}, {"frequency_cm-1": 83, "symmetry": "Au", "relative_intensity": null, "raman_active": false, "kinetic_energy": "K 55%, Cl 29%, Mn 16%"}, {"frequency_cm-1": 91, "symmetry": "Au", "relative_intensity": null, "raman_active": false, "kinetic_energy": "Mn 83%, Cl 17%"}, {"frequency_cm-1": 93, "symmetry": "B2u (∥ b)", "relative_intensity": 3, "raman_active": false, "kinetic_energy": "K 53%, Mn 34%"}, {"frequency_cm-1": 93, "symmetry": "B1u (∥ c)", "relative_intensity": 1, "raman_active": false, "kinetic_energy": "K 55%, Mn 28%, Cl 17%"}, {"frequency_cm-1": 93, "symmetry": "B3g", "relative_intensity": null, "raman_active": true, "kinetic_energy": "K 91%"}, {"frequency_cm-1": 98, "symmetry": "Ag", "relative_intensity": null, "raman_active": true, "kinetic_energy": "Cl 78%, K 22%"}, {"frequency_cm-1": 98, "symmetry": "B3u (∥ a)", "relative_intensity": 5, "raman_active": false, "kinetic_energy": "Mn 46%, K 39%, Cl 15%"}, {"frequency_cm-1": 100, "symmetry": "Ag", "relative_intensity": null, "raman_active": true, "kinetic_energy": "K 65%, Cl 35%"}, {"frequency_cm-1": 101, "symmetry": "B1g", "relative_intensity": null, "raman_active": true, "kinetic_energy": "Cl 52%, K 48%"}, {"frequency_cm-1": 102, "symmetry": "Au", "relative_intensity": null, "raman_active": false, "kinetic_energy": "Cl 65%, Mn 32%"}, {"frequency_cm-1": 102, "symmetry": "B1u (∥ c)", "relative_intensity": 15, "raman_active": false, "kinetic_energy": "Cl 91%"}, {"frequency_cm-1": 103, "symmetry": "B2g", "relative_intensity": null, "raman_active": true, "kinetic_energy": "K 86%"}, {"frequency_cm-1": 107, "symmetry": "B3u (∥ a)", "relative_intensity": 22, "raman_active": false, "kinetic_energy": "Cl 70%, Mn 21%"}, {"frequency_cm-1": 109, "symmetry": "B3u (∥ a)", "relative_intensity": 4, "raman_active": false, "kinetic_energy": "Cl 95%"}, {"frequency_cm-1": 113, "symmetry": "B2u (∥ b)", "relative_intensity": 44, "raman_active": false, "kinetic_energy": "Cl 50%, Mn 50%"}, {"frequency_cm-1": 115, "symmetry": "B3g", "relative_intensity": null, "raman_active": true, "kinetic_energy": "Cl 98%"}, {"frequency_cm-1": 117, "symmetry": "B1u (∥ c)", "relative_intensity": 71, "raman_active": false, "kinetic_energy": "Cl 63%, Mn 25%"}, {"frequency_cm-1": 129, "symmetry": "B2g", "relative_intensity": null, "raman_active": true, "kinetic_energy": "Cl 85%, K 15%"}, {"frequency_cm-1": 130, "symmetry": "B2u (∥ b)", "relative_intensity": 87, "raman_active": false, "kinetic_energy": "Cl 52%, K 25%, Mn 23%"}, {"frequency_cm-1": 131, "symmetry": "Au", "relative_intensity": null, "raman_active": false, "kinetic_energy": "Cl 59%, Mn 22%, K 20%"}, {"frequency_cm-1": 133, "symmetry": "B3u (∥ a)", "relative_intensity": 100, "raman_active": false, "kinetic_energy": "Cl 64%, K 20%, Mn 17%"}, {"frequency_cm-1": 133, "symmetry": "B1g", "relative_intensity": null, "raman_active": true, "kinetic_energy": "Cl 60%, K 40%"}, {"frequency_cm-1": 135, "symmetry": "B1u (∥ c)", "relative_intensity": 22, "raman_active": false, "kinetic_energy": "Cl 78%, K 17%"}, {"frequency_cm-1": 136, "symmetry": "Ag", "relative_intensity": null, "raman_active": true, "kinetic_energy": "Cl 62%, K 38%"}, {"frequency_cm-1": 144, "symmetry": "B1u (∥ c)", "relative_intensity": 29, "raman_active": false, "kinetic_energy": "Cl 57%, K 37%"}, {"frequency_cm-1": 145, "symmetry": "B3u (∥ a)", "relative_intensity": 13, "raman_active": false, "kinetic_energy": "Cl 53%, K 38%"}, {"frequency_cm-1": 150, "symmetry": "B1g", "relative_intensity": null, "raman_active": true, "kinetic_energy": "Cl 98%", "motion": "stretches Mn–Cl"}, {"frequency_cm-1": 151, "symmetry": "B3g", "relative_intensity": null, "raman_active": true, "kinetic_energy": "Cl 100%", "motion": "stretches Mn–Cl"}, {"frequency_cm-1": 152, "symmetry": "Ag", "relative_intensity": null, "raman_active": true, "kinetic_energy": "Cl 99%", "motion": "stretches Mn–Cl"}, {"frequency_cm-1": 154, "symmetry": "B2g", "relative_intensity": null, "raman_active": true, "kinetic_energy": "Cl 96%"}, {"frequency_cm-1": 161, "symmetry": "B3g", "relative_intensity": null, "raman_active": true, "kinetic_energy": "Cl 93%"}, {"frequency_cm-1": 163, "symmetry": "Ag", "relative_intensity": null, "raman_active": true, "kinetic_energy": "Cl 90%"}, {"frequency_cm-1": 170, "symmetry": "B2g", "relative_intensity": null, "raman_active": true, "kinetic_energy": "Cl 86%"}, {"frequency_cm-1": 180, "symmetry": "B2u (∥ b)", "relative_intensity": 13, "raman_active": false, "kinetic_energy": "Mn 91%", "motion": "stretches Mn–Cl"}, {"frequency_cm-1": 182, "symmetry": "Au", "relative_intensity": null, "raman_active": false, "kinetic_energy": "Mn 88%", "motion": "stretches Mn–Cl"}, {"frequency_cm-1": 184, "symmetry": "B1u (∥ c)", "relative_intensity": 22, "raman_active": false, "kinetic_energy": "Mn 88%", "motion": "stretches Mn–Cl"}, {"frequency_cm-1": 188, "symmetry": "B1u (∥ c)", "relative_intensity": 1, "raman_active": false, "kinetic_energy": "Mn 89%", "motion": "stretches Mn–Cl"}, {"frequency_cm-1": 189, "symmetry": "B3u (∥ a)", "relative_intensity": 2, "raman_active": false, "kinetic_energy": "Mn 82%", "motion": "stretches Mn–Cl"}, {"frequency_cm-1": 202, "symmetry": "B3u (∥ a)", "relative_intensity": 8, "raman_active": false, "kinetic_energy": "Mn 74%, Cl 25%", "motion": "stretches Mn–Cl"}, {"frequency_cm-1": 217, "symmetry": "B2u (∥ b)", "relative_intensity": 5, "raman_active": false, "kinetic_energy": "Cl 86%", "motion": "stretches Mn–Cl"}, {"frequency_cm-1": 219, "symmetry": "Au", "relative_intensity": null, "raman_active": false, "kinetic_energy": "Cl 87%", "motion": "stretches Mn–Cl"}, {"frequency_cm-1": 221, "symmetry": "Au", "relative_intensity": null, "raman_active": false, "kinetic_energy": "Cl 84%, Mn 16%", "motion": "stretches Mn–Cl"}, {"frequency_cm-1": 223, "symmetry": "B3u (∥ a)", "relative_intensity": 84, "raman_active": false, "kinetic_energy": "Cl 87%", "motion": "stretches Mn–Cl"}, {"frequency_cm-1": 225, "symmetry": "B1u (∥ c)", "relative_intensity": 75, "raman_active": false, "kinetic_energy": "Cl 89%", "motion": "stretches Mn–Cl"}, {"frequency_cm-1": 230, "symmetry": "B2u (∥ b)", "relative_intensity": 91, "raman_active": false, "kinetic_energy": "Cl 87%", "motion": "stretches Mn–Cl"}, {"frequency_cm-1": 243, "symmetry": "B1g", "relative_intensity": null, "raman_active": true, "kinetic_energy": "Cl 96%", "motion": "stretches Mn–Cl"}, {"frequency_cm-1": 258, "symmetry": "B2g", "relative_intensity": null, "raman_active": true, "kinetic_energy": "Cl 100%", "motion": "stretches Mn–Cl"}, {"frequency_cm-1": 279, "symmetry": "B3g", "relative_intensity": null, "raman_active": true, "kinetic_energy": "Cl 100%", "motion": "stretches Mn–Cl"}]}, "ground_state": {"method": "r²SCAN+U", "program": "dft", "energy_above_hull_meV_per_atom": 5, "magnetic_order": "antiferromagnetic"}, "notes_on_the_results": {"notes": ["The second strongest line, at 230 cm⁻¹, is 91% as strong as the strongest, so a small error could make them change places.", "The Born charges, as means over directions and each element's atoms, are 1.20 for K, 2.55 for Mn and −1.25 for Cl. A line's dipole needn't follow from the mean Born charges, since their principal values run from −2.06 to −0.80 for Cl.", "The remaining notes are on the crystal's structure and ground state.", "The crystal lies 5 meV per atom above another structure of this formula, one from the Materials Project in space group Pnma too but with its atoms arranged differently."]}, "run_times": {"this_property": ["r²SCAN+U finite-difference Γ-point phonons with their ground state (20 atoms, 24 k-points, spin-polarised): 7.9 min on 16 vCPUs (Intel Xeon).", "r²SCAN+U single point with Berry-phase polarisation, 18 runs (20 atoms, 48 k-points, spin-polarised): 18 to 65 s each on 16 vCPUs, summing to 11 min.", "HSE06 single point (20 atoms, 8 k-points, spin-polarised): 51 s on 16 vCPUs (Intel Xeon).", "HSE06 DFPT permittivity and Born charges with their ground state (20 atoms, 8 k-points, further k-points of its own for the field's response, spin-polarised): 7.3 min on 32 vCPUs (Intel Xeon).", "Together these used 9.1 vCPU-hours."]}}